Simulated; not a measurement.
{"fragment": "AlH2(Me-amd)", "formula": "AlC4H11N2", "abbreviations": {"Me-amd": "N,N'-dimethylacetamidinate, C4H9N2"}, "face": "Ru(0001)", "about": "Part of a network of reactions for the thermal atomic layer deposition of Ru on itself. The slab was cut from the crystal at rev-vdW-DF2's lattice (a = 2.711, c = 4.276 Å), and is 6.4 Å thick, with its lowest 50% of atoms held. In rev-vdW-DF2's tests of this slab with Cl, CO and an adatom, a finer k-mesh than the energies' moved an energy of adsorption by up to 0.01 eV (0.5%), a wider cell (where the site was the same) by 0.01 eV (0.6%), and more held layers by 0.07 eV (3.3%), where the percentages are of those energies' mean size.", "method": "Plane-wave PAW DFT. rev-vdW-DF2 made the structures and vibrations, from starts that learned potentials proposed, and r²SCAN+rVV10, optB88-vdW and RPBE are single points on those structures. optB88-vdW is close kin to rev-vdW-DF2, so their agreement shows little, and RPBE has no dispersion, so it binds large fragments too weakly. A star marks what is adsorbed. Each fragment is alone in its cell on a clean face, where a film that grows is crowded and rough. Energies are electronic, with no zero-point energy unless they say so. The slab is Ru64, with its lowest 32 atoms held, in a cell of 1.02 nm² by 25 Å, with a dipole correction. Its k-mesh is 2×2 shifted for structures and 3×3 shifted for energies, which are extrapolated from a Gaussian smearing of 0.2 eV. Each energy had a search for lower electronic states. rev-vdW-DF2's also tested for a magnet, and the other methods have spin only where it found one. Free molecules and solids were relaxed in rev-vdW-DF2 too, in cells and meshes of their own, and each method has one cutoff for them and the slab. Atoms count as bonded within 1.22 times the sum of their covalent radii plus 0.1 Å, and hollows of different stacking aren't told apart. Wavenumbers are with the slab held still, so by the reduced mass the stretch of a bond to one of its atoms is too low, by up to about half where that atom is much the lighter.", "search": "The learned potential PET-MAD relaxed 112 starts, which were made by docking it at random sites. It then tried 96 changes to the lowest. Another learned potential relaxed 144 more starts. DFT relaxed 5 of the proposed structures.", "known_errors": ["Against 9 binding energies of H, O and small molecules on Ru, Rh and Ir, derived from measurements, the mean absolute error was 0.33 eV (29% of the mean size) in rev-vdW-DF2, 0.49 (43%) in r²SCAN+rVV10, 0.33 (29%) in optB88-vdW and 0.29 (25%) in RPBE. In rev-vdW-DF2, all of them were too strong. RPBE's error is mostly that of NH₃ and two alkanes, which it binds too weakly or not at all. In rev-vdW-DF2, 7 differences between them of over 0.2 eV (0.61 on average) were 25% off, and 100% had the right sign. So rev-vdW-DF2 missed our pass mark (0.2 eV and 25%, with differences under 50% off and 85% right in sign). Trends between faces are barely tested. No measured case had a halogen, a precursor or a large ligand, or was on Mo or a compound.", "In all 26 whole reactions that were checked against tabulated enthalpies (of metal halides, carbonyls and RuO₄), all four methods put the way from the gaseous precursor to the film too far uphill, by a mean 1.6 to 1.9 eV a molecule (47% to 57% of the mean size). Their spread doesn't show this error, and how it's shared among the steps is unknown.", "A random 75 early fragments were searched again, about three times as hard and from another seed. In rev-vdW-DF2 that found a state over 0.1 eV lower (3% of a mean formation energy) in 6 of them, by at most 0.8 eV. The larger ones among them had had about 50 to 65 starts on PET-MAD, where later ones have 112."], "first_starts_that_became_something_else_on_PET-MAD": {"AlH(Me-amd)* + H*": 41, "Al(Me-amd)* + 2 H*": 7}, "adsorption_energy_eV": {"reaction": "AlH2(Me-amd)(g) → AlH2(Me-amd)*", "rev-vdW-DF2": -3.61, "r²SCAN+rVV10": -4.09, "optB88-vdW": -3.5, "RPBE": -2.63, "range": "1.46 eV, 42% of their mean size (0.59 eV without RPBE)", "signs": "agree"}, "formation_energy_eV": {"reaction": "Al(solid) + 4 CH4(g) + 2 NH3(g) → AlH2(Me-amd)* + 5.5 H2(g)", "rev-vdW-DF2": 0.5, "r²SCAN+rVV10": 0.67, "optB88-vdW": 0.33, "RPBE": 2.36, "range": "2.03 eV, 210% of their mean size (0.34 eV without RPBE)", "signs": "agree"}, "desorption": {"about": "Whole, by detailed balance with an ideal gas, assuming that every collision sticks with no barrier, on 15 sites a nm². It may react sooner. The adsorbate's atoms vibrate harmonically on a rigid slab, with imaginary modes and those under 50 cm⁻¹ raised to that, which understates the entropy of what is loosely bound.", "°C": [200, 300, 400], "rev-vdW-DF2_zero_point_change_on_adsorbing_eV": 0.01, "free_energy_of_adsorption_at_10_Pa_eV": {"rev-vdW-DF2": [-2.3, -2.03, -1.78], "r²SCAN+rVV10": [-2.78, -2.52, -2.26], "optB88-vdW": [-2.19, -1.93, -1.67], "RPBE": [-1.32, -1.06, -0.8]}, "log10_rate_constant_per_s": {"rev-vdW-DF2": [-20.6, -14.0, -9.5], "r²SCAN+rVV10": [-25.7, -18.3, -13.1], "optB88-vdW": [-19.5, -13.1, -8.7], "RPBE": [-10.2, -5.4, -2.2], "range": [15.5, 12.9, 10.9], "range_without_RPBE": [6.2, 5.2, 4.4]}}, "in_rev-vdW-DF2": {"bonded": "Al to 3 Ru; H to 1 Ru (×2)", "bonds_to_the_slab_Å": {"Al1–Ru(s)": [2.49, 2.49, 3.1], "H17–Ru(s)": [1.68], "H18–Ru(s)": [1.68]}, "own_bonds_Å": {"Al1–N6": 1.93, "C2–N6": 1.44, "Al1–C7": 2.35, "N6–C7": 1.34, "C7–C8": 1.5, "Al1–N12": 1.92, "C7–N12": 1.34, "N12–C13": 1.44, "Al1–H17": 1.93, "Al1–H18": 1.93}, "bader_charge_e": 0.64, "bader_charges_e": {"Al1": 2.21, "C2": 0.37, "N6": -1.36, "C7": 0.98, "C8": 0.02, "N12": -1.36, "C13": 0.37}, "work_function_eV": {"clean": 5.3, "with_it": 3.64}, "d_band_centre_of_the_bonded_atoms_when_clean_eV": -1.46, "largest_move_of_a_slab_atom_Å": 0.09, "wavenumbers_cm-1": "16 26 39 60 72 78 91 115 134 151 194 253 254 267 303 329 335 506 560 582 590 706 708 801 937 1012 1067 1087 1107 1126 1139 1260 1348 1385 1403 1422 1425 1440 1441 1444 1446 1495 1519 1720 1726 2891 2897 2936 2945 2956 2995 2998 3009 3057", "poses_and_their_eV_above_it_on_the_structures_mesh": [["Al to 3 Ru; H to 1 Ru (×2)", 0.0], ["Al to 3 Ru; N to 2 Ru; C to 1 Ru; N to 1 Ru; H to 1 Ru", 0.24]], "structure_Å": "Al1 0.00 0.00 2.10; C2 -2.10 1.23 4.19; H3 -2.69 1.56 3.33; H4 -2.74 0.57 4.81; H5 -1.84 2.12 4.79; N6 -0.93 0.54 3.70; C7 0.03 -0.01 4.45; C8 0.08 -0.03 5.94; H9 -0.78 0.49 6.38; H10 1.01 0.45 6.29; H11 0.10 -1.07 6.30; N12 0.97 -0.56 3.66; C13 2.15 -1.24 4.14; H14 2.80 -0.58 4.74; H15 2.73 -1.58 3.27; H16 1.90 -2.13 4.75; H17 0.83 1.69 1.68; H18 -1.05 -1.56 1.68; Ru(s) -0.80 -1.18 0.06; Ru(s) 0.62 1.28 0.06; Ru(s) 1.99 -1.15 0.01"}, "doubts": ["Some of these results are doubtful; see the notes after them."], "notes_on_the_results": {"doubts": ["In DFT 1 of its 5 starts didn't stay whole, and the lowest of those became AlH(Me-amd)* + H*, so this minimum may be a high and short-lived one, whose energy is no guide to how strongly the face binds it."]}, "run_times": ["a search for a fragment's poses with the learned potential PET-MAD (82 atoms): 726 s on 16 vCPUs (AMD EPYC).", "relaxations with a learned potential, and not DFT (82 atoms): 37 s on one shared H100.", "rev-vdW-DF2 relaxation of a slab, 6 runs (64 to 82 atoms): 29 to 790 s each on 16 vCPUs (AMD EPYC, Intel Xeon).", "rev-vdW-DF2 single point on a slab, with a search for lower electronic states, 3 runs (64 to 82 atoms): 18 to 412 s each on 16 vCPUs (AMD EPYC).", "r²SCAN+rVV10 single point on a slab, with a search for lower electronic states, 2 runs (64 to 82 atoms): 115 to 503 s each on 16 vCPUs (AMD EPYC, Intel Xeon).", "optB88-vdW single point on a slab, with a search for lower electronic states, 2 runs (64 to 82 atoms): 35 to 51 s each on 16 vCPUs (AMD EPYC).", "RPBE single point on a slab, with a search for lower electronic states, 2 runs (64 to 82 atoms): 31 to 38 s each on 16 vCPUs (AMD EPYC).", "rev-vdW-DF2 force constants of an adsorbate by finite differences in the DFT code, 3 runs (82 atoms): 578 to 2,180 s each on 16 vCPUs (AMD EPYC, Intel Xeon)."]}